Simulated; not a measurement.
{"formula": "C8H24F6N2Tc", "space_group": "R-3", "property": "orbital make-up of the electronic states", "method": {"name": "r²SCAN+rVV10, with Löwdin's projections of the states", "program": "our DFT code", "known_error": "In our tests on 61 crystals, our DFT code and VASP agreed within 0.05 eV on a centre and 1 point on a share nine times in ten, but another choice of orbitals often changes a share by 10 to 60% of itself, and typically moves a centre by 0.1 eV, or by 0.3 for an early metal's d and 0.7 for a metal's p."}, "notes": ["Our DFT code projects the states on free atoms' orbitals, made orthogonal by Löwdin's method, and our own script averages over energy, so counts and shares are approximate.", "A shell's centre is the mean energy of the middle 80% of its filled states, over all its element's atoms, and its marks are the means around their 10% and 90% points. Its count includes its share of the bonds, so a formally empty shell has one too.", "What a shell has below the lowest energy that is counted, as in the 2s bands of N, O and F, is left out, so its count can be short.", "Energies are from the valence-band top, and states are counted down to −12 eV. A shell may have gaps between its marks, so its centre is a mean and needn't be a level. Weight in a distant band can pull a mark far out, and the centre too.", "The shares of the highest filled and the lowest empty state are means over any states that are degenerate with them. Those within 0.3 eV can differ, since a flatter band nearby can outweigh that state.", "The rest of the states lies in shells that aren't named, such as most elements' outer s, or in no orbital, as between the atoms. Most metals' empty p shells aren't projected on, so their neighbours' counts and shares take in part of that weight.", "The remaining notes are on the crystal's structure and ground state.", "Without a U, the gap in r²SCAN+rVV10 of a compound with moments on an open d shell can be several times too narrow.", "r²SCAN+rVV10 can choose the wrong magnetic order, or give one to a crystal that really has none."], "caution": "The crystal's structure or ground state is in some doubt; see the notes after the results.", "values": {"filled_shells": {"N 2p": {"electrons_per_atom": 2.4, "centre_eV": -6.44, "lower_mark_eV": -7.9, "upper_mark_eV": -4.0}, "H 1s": {"electrons_per_atom": 0.6, "centre_eV": -5.61, "lower_mark_eV": -9.2, "upper_mark_eV": -4.1}, "Tc 4d": {"electrons_per_atom": 4.5, "centre_eV": -3.17, "lower_mark_eV": -6.2, "upper_mark_eV": 0.0}, "C 2p": {"electrons_per_atom": 3.1, "centre_eV": -5.45, "lower_mark_eV": -7.9, "upper_mark_eV": -3.8}, "F 2p": {"electrons_per_atom": 5.6, "centre_eV": -3.93, "lower_mark_eV": -5.8, "upper_mark_eV": -2.8}}, "shares_within_0.3_eV_of_the_valence_band_top_percent": {"Tc 4d": 64, "F 2p": 33, "C 2p": 1, "the rest": 1}, "shares_within_0.3_eV_of_the_conduction_band_bottom_percent": {"Tc 4d": 81, "F 2p": 17, "the rest": 1}, "shares_of_the_highest_filled_state_percent": {"Tc 4d": 63, "F 2p": 34, "C 2p": 1, "the rest": 1}, "shares_of_the_lowest_empty_state_percent": {"Tc 4d": 82, "F 2p": 16, "H 1s": 1, "the rest": 1}, "other_spins_edge_below_the_valence_band_top_eV": 2.74, "other_spins_edge_above_the_conduction_band_bottom_eV": 1.34, "top_and_bottom_have_opposite_spins": true}, "structure": {"cell": {"a": 7.745, "c": 20.148}, "sites": [["N", "6c", 0, 0, 0.244], ["H", "18f", 0.0553, 0.2949, 0.7618], ["H", "18f", 0.0491, 0.8978, 0.6649], ["H", "18f", 0.026, 0.4643, 0.9047], ["H", "18f", 0.0531, 0.8535, 0.1653], ["Tc", "3a", 0, 0, 0], ["C", "6c", 0, 0, 0.3182], ["C", "18f", 0.0541, 0.8512, 0.2193], ["F", "18f", 0.0575, 0.8301, 0.0557]], "relaxed_in": "r²SCAN+rVV10", "starting_structure": "a measured one from the Crystallography Open Database"}, "ground_state": {"method": "r²SCAN+rVV10", "program": "our DFT code", "energy_above_hull_meV_per_atom": 89, "magnetic_order": "ferromagnetic", "kind_of_order_is_decided_in_this_method": false}, "notes_on_the_results": {"notes": ["The remaining notes are on the crystal's structure and ground state.", "Its volume ends 6% smaller than in the measured structure from which it began. The calculation leaves out thermal and zero-point expansion.", "The magnetic order is undecided, since the lowest states are too close to rank with confidence. The spins lie 7.7 Å or more apart and hardly couple, so they would be paramagnetic at all but the lowest temperatures."]}, "run_times": {"this_property": ["Our DFT code, r²SCAN+rVV10 single point with density of states (41 atoms, 4×4×4 k-mesh, 9×9×9 k-mesh for the density of states, spin-polarised): 66 s on 16 vCPUs (AMD EPYC)."]}}